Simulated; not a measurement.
{"title": "SiH₂Cl₂(g) → SiH₂Cl* + Cl*, at the two atoms of one dimer (bare Si and bare Si) on otherwise H-covered Si(001)-2×1, with one Sn atom just under the site", "sort": "dissociative adsorption", "process": "epitaxy on Si from the vapour, or its doping, pretreatment or contamination", "equation": "SiH₂Cl₂(g) → SiH₂Cl* + Cl*", "surface": "H-covered Si(001)-2×1, with one Sn atom just under the site: rows of dimers, eight to a cell. Each dangling bond bears H, except at the reacting site. The site is the two atoms of one dimer (Si and Si), which are bare. What it costs to uncover a site isn't counted. In the equation, * marks a group on the surface.", "molecules": ["dichlorosilane"], "series": [{"series": "dissociative adsorption, as a guest atom changes (reaction: SiH₂Cl₂(g) → SiH₂Cl* + Cl*; crystal: Si; face: (001)-2×1; cover of the other sites: H; at the two atoms of one dimer (bare Si and bare Si))", "what_changes": "a guest atom", "here": "with one Sn atom just under the site"}, {"series": "dissociative adsorption, as the reaction changes (crystal: Si; face: (001)-2×1; cover of the other sites: H; a guest atom: with one Sn atom just under the site; at the two atoms of one dimer (bare Si and bare Si))", "what_changes": "the reaction", "here": "SiH₂Cl₂(g) → SiH₂Cl* + Cl*"}], "method": {"slab": "The slab has 7 atomic layers, and was built at the bulk's r²SCAN+rVV10 lattice constants. Its lowest two layers are held, as is the underside's ending of H. The top's reconstruction and cover were chosen, and weren't tested against others. For this record DFT relaxed all but the 64 held atoms of the slab's 158 (SnSi₁₁₁H₄₆), in a periodic cell of 15.37 by 15.37 Å at 90° (2.36 nm²) that is 27.5 Å high.", "dft": "Plane-wave PAW DFT in our DFT code, with a cutoff of 510 eV (around which the plane waves fade out), the single k-point (0.25, 0.25), Gaussian smearing of 0.02 eV and a dipole correction. Each gas is one molecule in a box, at the same cutoff. Structures were converged on r²SCAN+rVV10's own forces, to 0.03 eV/Å unless a doubt says otherwise, by our optimiser, in which a learned potential only chooses the next point. Each energy is then a single point with a search for lower electronic states, magnetic ones included. The values in HSE06-D3(BJ), rev-vdW-DF2 and RPBE are such single points on r²SCAN+rVV10's structures, and not those methods' own minima or saddles. RPBE has no dispersion term, so can put a state that dispersion binds, as it does a large adsorbed molecule, far too high.", "search": "Paths were searched with the potential PET-MAD (PET-MAD-S 1.6, learned from r²SCAN without spin), with D3(BJ) added. From 2 choices of reacting atoms it relaxed 112 poses with the bonds half made, tried to climb from 18 of them to saddles, and drove the bonds from 10 other starts, and found 9 paths, repeats included. 4 of the lowest paths were then tried in DFT. The record gives one that runs downhill from the gas if there is one, and otherwise the lowest, preferring those without side reactions. Each saddle has a negative curvature in DFT, and was followed down on both sides. A lower path, or another reaction altogether, may exist. Any barrier between the gas and the path's start wasn't searched for in DFT.", "zero_point_terms": "They are harmonic, from the vibrations of 11 atoms at and around the reacting bonds, with all the others held. Each is for r²SCAN+rVV10's own states, and needn't suit a method whose value is between others.", "warnings": "The optimiser's points go through the program's interface for dynamics, which can warn of a trajectory's energy whenever the search jumps to an unrelated structure. A real change of electronic state at a given structure shows against its single point, and is then listed as a doubt."}, "known_errors": ["This sort of step missed our check against measurements. Against 3 measured activation energies of hydrides' and HCl's sticking on Si(001) and Ge(001), with zero-point terms added and the lowest of our mechanisms for each, r²SCAN+rVV10 was off by 0.33 eV on average (98% of their mean size), and too low in each. On the same structures the error was 0.26 eV (77%) in HSE06-D3(BJ), 0.21 eV (62%) in rev-vdW-DF2, 0.19 eV (57%) in RPBE. An apparent activation energy of sticking is only a rough measure of the saddle's energy from the gas.", "In 94 random steps of this kind, a second search with two to four times the tries found a path more than 0.1 eV lower, or one with no barrier, in 6, where barriers averaged 1.0 eV. Six slower ones hadn't ended, and neither search can find a mechanism that wasn't among its routes.", "On our structures, mostly of non-metals, VASP's single points repeated 133 of r²SCAN+rVV10's barriers to 0.008 eV on average (1% of their mean size), and 159 reaction energies to 0.012 eV (1%). A finer k-mesh moved such values by under 0.01 eV on average (under 1%), and by 0.17 eV at most.", "Energies are electronic ones, extrapolated to no smearing, with no zero-point, thermal or entropy terms and no spin–orbit coupling. They hold for this slab and coverage, and the slab's size wasn't varied for this case."], "reacting_bonds": {"site_and_mechanism": "SiH₂Cl goes to a surface Si atom and Cl to the other", "bonds_to_form": ["Si159–Si11", "Cl160–Si12"], "bonds_to_break": ["Si159–Cl160"]}, "outcome": "One saddle was found on the path.", "values": [{"quantity": "barrier", "definition": "The energy of the saddle less that of the path's start.", "eV": {"r²SCAN+rVV10": 0.06, "HSE06-D3(BJ)": 0.02, "rev-vdW-DF2": 0.1, "RPBE": 0.1}, "agreement": "The slab's 3 methods with dispersion span 0.08 eV.", "zero_point_term_to_add_eV": {"r²SCAN+rVV10": -0.01}}, {"quantity": "saddle's energy from the gas", "definition": "The energy of the saddle less that of the reactants apart. It's negative where the saddle lies below the gas's level.", "eV": {"r²SCAN+rVV10": -0.34, "HSE06-D3(BJ)": -0.52, "rev-vdW-DF2": -0.3, "RPBE": 0.21}, "agreement": "The slab's 3 methods with dispersion agree on the sign, and span 0.22 eV, or 65% of r²SCAN+rVV10's value. RPBE, without dispersion, has the opposite sign to r²SCAN+rVV10.", "zero_point_term_to_add_eV": {"r²SCAN+rVV10": 0.0}}, {"quantity": "reverse barrier", "definition": "The energy of the saddle less that of the path's end.", "eV": {"r²SCAN+rVV10": 2.02, "HSE06-D3(BJ)": 2.0, "rev-vdW-DF2": 1.87, "RPBE": 1.81}, "agreement": "The slab's 3 methods with dispersion span 0.15 eV, or 7% of r²SCAN+rVV10's value.", "zero_point_term_to_add_eV": {"r²SCAN+rVV10": -0.02}}, {"quantity": "largest rise", "definition": "Each method's own largest rise from one state to a later one, between the reactants and the products, among the states that it calculated. In r²SCAN+rVV10 it's from the path's start to the saddle.", "eV": {"r²SCAN+rVV10": 0.06, "HSE06-D3(BJ)": 0.02, "rev-vdW-DF2": 0.1, "RPBE": 0.21}, "agreement": "The slab's 3 methods with dispersion span 0.08 eV.", "zero_point_term_to_add_eV": {"r²SCAN+rVV10": -0.01}}, {"quantity": "adsorption energy", "definition": "The energy of the path's start less that of the reactants apart. It's negative where the gas binds, before it reacts. Only places near the reacting sites were searched.", "eV": {"r²SCAN+rVV10": -0.39, "HSE06-D3(BJ)": -0.55, "rev-vdW-DF2": -0.4, "RPBE": 0.12}, "agreement": "The slab's 3 methods with dispersion agree on the sign, and span 0.16 eV, or 41% of r²SCAN+rVV10's value. RPBE, without dispersion, has the opposite sign to r²SCAN+rVV10.", "zero_point_term_to_add_eV": {"r²SCAN+rVV10": 0.01}}, {"quantity": "reaction energy", "definition": "The energy of the path's end less that of the reactants apart. It's negative where the step releases energy. The product is the minimum in which this path ends, and may not be the lowest.", "eV": {"r²SCAN+rVV10": -2.35, "HSE06-D3(BJ)": -2.53, "rev-vdW-DF2": -2.17, "RPBE": -1.6}, "agreement": "The slab's 3 methods with dispersion agree on the sign, and span 0.36 eV, or 15% of r²SCAN+rVV10's value. RPBE, without dispersion, has the same sign as r²SCAN+rVV10.", "zero_point_term_to_add_eV": {"r²SCAN+rVV10": 0.02}}, {"quantity": "reaction energy to the lowest product found", "definition": "The same equation's energy, to the lowest product of a separate search over sites and conformers, which a learned potential proposed and DFT relaxed. No path to that product was calculated. This case's series take this value. Its route or site, before it relaxed: SiH₂Cl goes to a surface Si atom and Cl to the other. In it Si11 is bonded to Si159, Si27, Si12 and Sn23; Si12 is bonded to Cl160, Si28, Si24 and Si11; Si159 is bonded to H163, H162, Cl161 and Si11; Cl160 is bonded to Si12.", "eV": {"r²SCAN+rVV10": -2.4, "HSE06-D3(BJ)": -2.59, "rev-vdW-DF2": -2.22, "RPBE": -1.58}, "agreement": "The slab's 3 methods with dispersion agree on the sign, and span 0.37 eV, or 15% of r²SCAN+rVV10's value. RPBE, without dispersion, has the same sign as r²SCAN+rVV10."}], "rate_constants": {"about": "log₁₀ of rates in s⁻¹ over one saddle at one site, by harmonic transition-state theory. Each takes its method's energies, and r²SCAN+rVV10's quantum vibrations of the atoms that the zero-point terms cover, with those under 50 cm⁻¹ raised to that. The spread is that of the methods with dispersion. It isn't the whole error, since tunnelling, other paths, anharmonic motion and the other atoms' entropy are left out. None is given where a barrier is too low for the theory, or from a molecule that the method binds by under 3kT. They haven't been checked against measurements, and aren't rates of growth or etching.", "tables": [{"of": "From the gas over the saddle. It's for a free site and an ideal gas at 1 Torr, and holds while adsorbed molecules mostly desorb again. None is given where they would mostly fill the site.", "rates": [{"celsius": 400, "log10_per_second": {"r²SCAN+rVV10": 3.1, "HSE06-D3(BJ)": 4.5, "rev-vdW-DF2": 2.8, "RPBE": -1.0}, "spread_in_decades": 1.7}, {"celsius": 600, "log10_per_second": {"r²SCAN+rVV10": 2.7, "HSE06-D3(BJ)": 3.8, "rev-vdW-DF2": 2.5, "RPBE": -0.4}, "spread_in_decades": 1.3}, {"celsius": 800, "log10_per_second": {"r²SCAN+rVV10": 2.5, "HSE06-D3(BJ)": 3.4, "rev-vdW-DF2": 2.4, "RPBE": 0.0}, "spread_in_decades": 1.0}, {"celsius": 1000, "log10_per_second": {"r²SCAN+rVV10": 2.4, "HSE06-D3(BJ)": 3.2, "rev-vdW-DF2": 2.3, "RPBE": 0.3}, "spread_in_decades": 0.9}]}, {"of": "From the path's start over the saddle. The molecule can desorb instead, so this doesn't rank gases by how readily they react.", "rates": [{"celsius": 400, "log10_per_second": {"r²SCAN+rVV10": 11.3, "HSE06-D3(BJ)": null, "rev-vdW-DF2": 11.1, "RPBE": null}}, {"celsius": 600, "log10_per_second": {"r²SCAN+rVV10": 11.4, "HSE06-D3(BJ)": null, "rev-vdW-DF2": 11.2, "RPBE": null}}, {"celsius": 800, "log10_per_second": {"r²SCAN+rVV10": 11.5, "HSE06-D3(BJ)": null, "rev-vdW-DF2": 11.3, "RPBE": null}}, {"celsius": 1000, "log10_per_second": {"r²SCAN+rVV10": 11.5, "HSE06-D3(BJ)": null, "rev-vdW-DF2": 11.4, "RPBE": null}}]}, {"of": "Backwards from the path's end over the saddle.", "rates": [{"celsius": 400, "log10_per_second": {"r²SCAN+rVV10": -2.8, "HSE06-D3(BJ)": -2.7, "rev-vdW-DF2": -1.7, "RPBE": -1.3}, "spread_in_decades": 1.1}, {"celsius": 600, "log10_per_second": {"r²SCAN+rVV10": 0.7, "HSE06-D3(BJ)": 0.7, "rev-vdW-DF2": 1.5, "RPBE": 1.8}, "spread_in_decades": 0.8}, {"celsius": 800, "log10_per_second": {"r²SCAN+rVV10": 2.8, "HSE06-D3(BJ)": 2.9, "rev-vdW-DF2": 3.5, "RPBE": 3.8}, "spread_in_decades": 0.7}, {"celsius": 1000, "log10_per_second": {"r²SCAN+rVV10": 4.3, "HSE06-D3(BJ)": 4.4, "rev-vdW-DF2": 4.9, "RPBE": 5.1}, "spread_in_decades": 0.6}]}]}, "notes": ["HSE06-D3(BJ)'s values are less sure, since the program warned of the surface before the step (dispersion reference change)."], "states": {"about": "All of these are r²SCAN+rVV10's, unless a key names another method. An atom's number is its place in the cell, and a bonded neighbour is any atom within about 1.3 times the sum of the covalent radii, which at a saddle can be a mere contact. Energies count from the surface before the step, with any arriving gas far away. An imaginary wavenumber is from DFT's curvature along a direction that the optimiser's model gave, so its size is a lower limit. Stiff vibrations are the harmonic ones above 1300 cm⁻¹, of the atoms around the reacting bonds alone. Bader's charges are left out where their basins were doubtful, and on a slab with covalent bonds between like atoms, where their signs can mislead. Löwdin's are on another scale, and are too positive by the electrons that their orbitals miss, as their mean shows. A slab's gap and edges are those of the whole thin slab at its k-points, surface states and underside included, so they aren't the material's own. Those points omit Γ, so they can overstate even the slab's gap, and serve only to compare states. Where a molecule has no bound empty level, its LUMO is a state of its box. The dipole is the whole cell's, and is positive where its positive end is on top.", "in_order": [{"state": "the surface before the step", "is": "a minimum", "bonded_neighbours_Å": {"Si11": "Si12 2.31, Si27 2.38, Sn23 2.59", "Si12": "Si11 2.31, Si28 2.32, Si24 2.35"}, "loewdin_charges_e": {"Si11": -0.17, "Si12": 0.23, "mean of all atoms": 0.04}, "gap_eV": {"r²SCAN+rVV10": 1.2, "HSE06-D3(BJ)": 1.59}, "band_edges_from_the_vacuum_eV": {"r²SCAN+rVV10": {"highest_filled": -5.19, "lowest_empty": -3.99}, "HSE06-D3(BJ)": {"highest_filled": -5.38, "lowest_empty": -3.79}}, "dipole_e_Å": 0.14}, {"state": "the arriving gas", "is": "a molecule of SiH₂Cl₂", "lengths_Å": {"Si159–Cl160": 2.04}, "stiff_vibrations_per_cm": [2268, 2280], "bonded_neighbours_Å": {"Si159": "H162 1.47, H163 1.47, Cl160 2.04, Cl161 2.04", "Cl160": "Si159 2.04"}, "loewdin_charges_e": {"Si159": 0.97, "Cl160": -0.24, "mean of all atoms": 0.07}, "homo_lumo_gap_eV": {"r²SCAN+rVV10": 7.38, "HSE06-D3(BJ)": 8.03}}, {"state": "the path's start", "is": "a minimum", "energy_eV": -0.39, "lengths_Å": {"Si159–Si11": 3.61, "Cl160–Si12": 2.68, "Si159–Cl160": 2.1}, "stiff_vibrations_per_cm": [2287, 2318], "bonded_neighbours_Å": {"Si11": "Si12 2.36, Si27 2.39, Sn23 2.60", "Si12": "Si28 2.33, Si24 2.35, Si11 2.36, Cl160 2.68", "Si159": "H163 1.47, H162 1.47, Cl161 2.04, Cl160 2.10", "Cl160": "Si159 2.10, Si12 2.68"}, "loewdin_charges_e": {"Si11": -0.25, "Si12": 0.26, "Si159": 0.94, "Cl160": -0.15, "mean of all atoms": 0.04}, "gap_eV": {"r²SCAN+rVV10": 1.53, "HSE06-D3(BJ)": 1.95}, "dipole_e_Å": 0.35}, {"state": "the saddle", "is": "a saddle", "energy_eV": -0.34, "lengths_Å": {"Si159–Si11": 2.98, "Cl160–Si12": 2.38, "Si159–Cl160": 2.18}, "angles_deg": {"Cl160–Si159–Si11": 82, "Si159–Cl160–Si12": 102}, "imaginary_wavenumber_per_cm": 59, "stiff_vibrations_per_cm": [2268, 2320], "bonded_neighbours_Å": {"Si11": "Si12 2.36, Si27 2.37, Sn23 2.58", "Si12": "Si28 2.33, Si24 2.35, Si11 2.36, Cl160 2.38", "Si159": "H163 1.47, H162 1.47, Cl161 2.08, Cl160 2.18", "Cl160": "Si159 2.18, Si12 2.38"}, "loewdin_charges_e": {"Si11": -0.24, "Si12": 0.28, "Si159": 0.86, "Cl160": -0.08, "mean of all atoms": 0.04}, "gap_eV": {"r²SCAN+rVV10": 1.74, "HSE06-D3(BJ)": 2.16}, "dipole_e_Å": 0.13}, {"state": "the path's end", "is": "a minimum", "energy_eV": -2.35, "lengths_Å": {"Si159–Si11": 2.33, "Cl160–Si12": 2.09, "Si159–Cl160": 4.02}, "stiff_vibrations_per_cm": [2200, 2219], "bonded_neighbours_Å": {"Si11": "Si159 2.33, Si27 2.35, Si12 2.40, Sn23 2.56", "Si12": "Cl160 2.09, Si28 2.35, Si24 2.36, Si11 2.40", "Si159": "H163 1.48, H162 1.49, Cl161 2.06, Si11 2.33", "Cl160": "Si12 2.09"}, "loewdin_charges_e": {"Si11": -0.07, "Si12": 0.38, "Si159": 0.64, "Cl160": -0.24, "mean of all atoms": 0.04}, "gap_eV": {"r²SCAN+rVV10": 1.98, "HSE06-D3(BJ)": 2.43}, "dipole_e_Å": -0.03}]}, "structures": {"about": "Positions in Å of the reacting groups and the atoms that hold them, with the vacuum along +z. The slab is periodic in its plane, so two bonded atoms may be printed a cell apart. The minima and saddles are r²SCAN+rVV10's.", "the path's start": "Si11 8.34 7.90 15.47; Si12 10.55 7.72 14.68; Sn23 7.72 5.85 14.01; Si24 11.42 5.73 13.77; Si27 7.84 9.57 13.84; Si28 11.44 9.66 13.73; Si159 10.53 8.41 18.30; Cl160 11.99 7.74 16.95; Cl161 11.55 8.86 20.01; H162 9.94 9.64 17.74; H163 9.61 7.30 18.55", "the saddle": "Si11 8.38 7.91 15.39; Si12 10.64 7.72 14.74; Sn23 7.71 5.84 14.01; Si24 11.43 5.72 13.77; Si27 7.82 9.59 13.82; Si28 11.45 9.66 13.74; Si159 9.61 8.12 18.10; Cl160 11.44 7.73 16.98; Cl161 10.56 8.25 19.95; H162 9.12 9.48 17.88; H163 8.79 6.91 18.24", "the path's end": "Si11 8.50 7.88 15.17; Si12 10.89 7.71 14.98; Sn23 7.70 5.76 13.97; Si24 11.43 5.75 13.78; Si27 7.82 9.65 13.79; Si28 11.45 9.64 13.76; Si159 7.81 7.98 17.39; Cl160 11.78 7.67 16.86; Cl161 8.77 9.49 18.42; H162 6.35 8.25 17.46; H163 8.10 6.71 18.09"}, "run_times": ["relaxations with the learned potential PET-MAD and D3(BJ) (158 atoms): 49 s on 8 vCPUs (AMD EPYC).", "r²SCAN+rVV10 relaxation in our DFT code, with the learned potential PET-MAD choosing the steps, 9 runs (158 to 163 atoms): 52 to 156 s each on 16 vCPUs (AMD EPYC).", "r²SCAN+rVV10 single point in our DFT code, with a search for lower electronic states, 12 runs (158 to 163 atoms): 104 to 314 s each on 16 vCPUs (AMD EPYC).", "search for the step's paths with the learned potential PET-MAD and D3(BJ) (163 atoms): 5,068 s on 16 vCPUs (AMD EPYC).", "r²SCAN+rVV10 relaxation of a molecule in our DFT code, with the learned potential PET-MAD choosing the steps (5 atoms): 17 s on 8 vCPUs (AMD EPYC).", "r²SCAN+rVV10 single point of a molecule in our DFT code, with a search for lower electronic states (5 atoms): 21 s on 8 vCPUs (AMD EPYC).", "r²SCAN+rVV10 search for saddles and their ends in our DFT code, with the learned potential PET-MAD choosing the steps (163 atoms): 1,598 s on 16 vCPUs (AMD EPYC).", "search for the lowest product with the learned potential PET-MAD and D3(BJ) (163 atoms): 453 s on 16 vCPUs (AMD EPYC).", "rev-vdW-DF2 single point in our DFT code, with a search for lower electronic states, 2 runs (158 to 163 atoms): 116 to 170 s each on 16 vCPUs (AMD EPYC, AMD EPYC 9755).", "RPBE single point in our DFT code, with a search for lower electronic states, 2 runs (158 to 163 atoms): 73 to 120 s each on 16 vCPUs (AMD EPYC, AMD EPYC 9755).", "HSE06-D3(BJ) single point in our DFT code, with a search for lower electronic states (163 atoms): 28 s on one H100.", "ωB97M-V single point in our DFT code, with a search for lower electronic states (163 atoms): 83 s on one H100.", "rev-vdW-DF2 single point of a molecule in our DFT code, with a search for lower electronic states (5 atoms): 11 s on 8 vCPUs (AMD EPYC).", "RPBE single point of a molecule in our DFT code, with a search for lower electronic states (5 atoms): 7 s on 8 vCPUs (AMD EPYC).", "HSE06-D3(BJ) single point of a molecule in our DFT code, with a search for lower electronic states (5 atoms): 16 s on 8 vCPUs (AMD EPYC).", "HSE06-D3(BJ) single point in our DFT code, with a search for lower electronic states (158 atoms): 24 s on one H200.", "rev-vdW-DF2 single points on 3 structures in our DFT code, with a search for lower electronic states (163 atoms): 284 s on 16 vCPUs (AMD EPYC).", "RPBE single points on 3 structures in our DFT code, with a search for lower electronic states (163 atoms): 250 s on 16 vCPUs (AMD EPYC).", "HSE06-D3(BJ) single points on 3 structures in our DFT code, with a search for lower electronic states (163 atoms): 86 s on one H200.", "r²SCAN+rVV10 force constants by finite differences in our DFT code, 4 runs (158 to 163 atoms): 415 to 1,229 s each on 16 vCPUs (AMD EPYC).", "r²SCAN+rVV10 force constants by finite differences in our DFT code (5 atoms): 58 s on 8 vCPUs (AMD EPYC)."]}